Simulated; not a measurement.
{"material": "amorphous SiO₂/largely crystalline HfO₂ with an oxide layer of Ra, at 3.6×10¹⁴ cations/cm²", "family": "thinner and thicker dipole layers between amorphous silica and largely crystalline hafnia", "design": {"dopant": "Ra", "codopant": null, "share": 50, "cations": 4}, "added_cations_1e14_per_cm2": {"Ra": 3.63}, "method": "Learned potentials made this structure. NEP89 quenched the two films, and PET-MAD relaxed them, and then, with every mass set to 25 u, melted the middle of the stack at 5000 K, held it at 3200 K for 4.5 ps, cooled it to 1400 K in 9 ps and then to 100 K, and relaxed it. r²SCAN at 500 eV (PAW, Γ point, dipole correction) then relaxed it for up to 12 steps, towards 0.12 eV/Å. Atoms tagged 0 stayed where the potentials put them, and those tagged 2 moved as one body. The undoped stacks' and crystalline oxides' values were calculated beforehand in the DFT code, with the same PAW files. A threshold shift is the vacuum step of a blank, which is the same stack with a layer of HfO₂, less this stack's. The blank's layer has as many cations as this one. What HSE06 adds to the blank is taken from a blank with eight. No cell was tested for whether bonds still join the silica to the hafnia.", "check_against_measurements": "At this dose the method failed its check. With La, Al and Y, mean shifts from the blank were 0.165 V off, where predicting no shift gives 0.166, though the three came out in the measured order. From the stack with no layer, which wasn't the check's zero, they were 0.05 V off. The measured values were interpolated or scaled from other doses, and the other elements and quantities are unchecked at this one. No measured shift was compared for Ra.", "limits": "There is no silicon channel, gate metal or fixed charge, and the layer was put at the interface by hand. The potentials have no explicit long-range electrostatics. PET-MAD's energies favour large dipoles more than r²SCAN's do, so it probably exaggerates differences between layers. The slab's free faces can set its gap. The melt's height is fixed by an assumed volume for each oxide, which the added thickness mostly repeats.", "note": "This is one small glass. Its step scatters from glass to glass by 0.6 to 1.2 V, depending on the layer, so only the mean of many is a prediction. A state's shares are as the DFT code divides it among the atoms, and another division would give other shares.", "zero_of_the_shifts": "The blank only adds HfO₂ to HfO₂, which should shift nothing, yet its vacuum step lies 0.21 ± 0.05 V from that of the stack with no layer, for an unknown cause. So the zero of these shifts is unsure by about that much, and those from the blank were mostly more negative than the measured ones.", "threshold_shift_of_all_cells_V": {"mean": -0.875, "standard_error": 0.082, "cells": 128, "mean_from_the_stack_with_no_layer": -0.662}, "r2SCAN": {"vacuum_step_hafnia_less_silica_eV": -0.71, "slab_gap_eV": 4.338, "highest_filled_state_shares": {"O": 0.91, "Si": 0.0, "Hf": 0.05, "Ra": 0.04}, "lowest_empty_state_shares": {"O": 0.61, "Si": 0.06, "Hf": 0.21, "Ra": 0.12}, "threshold_shift_V": -1.169, "largest_force_left_eV_per_angstrom": 0.053, "dopants": {"Ra": {"effective_coordination_number": 5.41, "oxygen_bond_angstrom": 2.775, "share_of_its_oxygens_on_Si": 0.39, "share_of_its_oxygens_on_Hf": 0.67}}, "Si_O_Si_bridges": 46, "oxygens_on_one_Si": 4, "O_O_bonds": 0}, "structure_from_the_learned_potentials": {"cell_angstrom": [10.5, 10.5, 28.0], "elements": "O Si Si O O Si Si O O Si O O O O O O Si Si O O O O O Si O O O O O Si O O Si Si Si O O O O O Si O Si O O Si O Si O O O O O O Si Si Si O Si O Si O O O O O Si Si Si O O O O O Hf O O O O O Hf O Hf O Hf O O O O Hf O O O O O Hf O Hf Hf O Hf O O Hf Hf O O O O Hf O O Hf O O Hf Hf O Hf Hf O Hf Hf O O O Hf O O O O Hf O Hf O O Hf Hf O O O O O O O O Ra Ra O O Ra Ra", "tags": "10001001011011011111001100001111101001110010110010011001110010110010011122221221212122121122222112222121121211221221121211111121211221122211111111111111", "positions_angstrom": [[0.902, 3.711, 10.494], [0.858, 0.258, 6.425], [0.683, 7.931, 6.077], [0.767, 7.976, 7.708], [7.267, 2.182, 12.509], [5.648, 7.048, 6.332], [1.409, 3.101, 6.49], [4.999, 5.705, 12.738], [6.904, 7.275, 5.28], [3.483, 0.812, 11.069], [2.539, 7.963, 12.641], [8.52, 2.298, 7.953], [4.607, 1.762, 11.82], [6.363, 10.366, 11.833], [2.857, 6.079, 7.797], [4.312, 10.165, 10.281], [0.722, 5.192, 11.153], [6.182, 1.461, 11.531], [9.761, 5.89, 11.022], [1.908, 8.852, 10.042], [10.346, 3.455, 6.232], [1.143, 9.414, 5.543], [2.493, 0.017, 12.084], [9.532, 9.487, 11.07], [4.306, 6.373, 5.676], [8.108, 4.556, 6.731], [7.948, 8.412, 7.364], [8.141, 2.042, 5.48], [8.51, 8.195, 11.039], [7.722, 2.65, 9.321], [9.783, 2.771, 13.033], [1.862, 6.073, 10.37], [5.439, 6.436, 11.416], [8.178, 8.204, 5.744], [5.654, 9.374, 10.737], [1.36, 10.481, 7.948], [1.685, 6.778, 5.549], [2.565, 1.684, 10.122], [6.512, 9.243, 9.389], [0.261, 9.124, 12.055], [8.206, 0.493, 6.033], [6.148, 6.028, 7.48], [8.841, 2.057, 11.95], [6.993, 0.261, 7.128], [0.817, 5.004, 12.777], [1.852, 8.987, 11.692], [1.627, 2.932, 8.077], [8.802, 3.104, 6.556], [10.001, 9.618, 9.529], [5.395, 8.51, 7.061], [6.852, 3.969, 8.982], [8.819, 2.823, 10.518], [4.526, 6.33, 10.039], [9.749, 0.4, 6.547], [2.838, 5.842, 6.203], [2.102, 3.112, 9.574], [8.412, 6.624, 10.501], [7.052, 6.061, 11.195], [6.639, 9.308, 7.796], [1.596, 1.596, 5.857], [0.338, 3.803, 13.884], [2.412, 4.269, 5.917], [5.478, 8.066, 11.623], [6.598, 1.655, 9.969], [9.667, 7.594, 5.554], [8.064, 9.692, 5.038], [3.164, 5.729, 9.391], [0.899, 9.18, 8.798], [7.376, 5.182, 8.048], [8.319, 6.185, 8.938], [9.038, 0.444, 11.67], [3.357, 4.122, 9.546], [4.599, 6.512, 21.15], [4.269, 8.261, 22.961], [3.12, 10.012, 22.535], [7.078, 4.762, 22.915], [8.49, 1.258, 19.216], [9.522, 8.265, 22.958], [7.12, 10.015, 20.956], [1.651, 3.026, 14.265], [0.457, 1.262, 21.429], [0.727, 4.768, 19.109], [5.713, 4.761, 21.437], [0.678, 6.608, 17.18], [3.123, 3.012, 22.533], [1.826, 4.767, 22.911], [3.5, 3.186, 17.254], [7.126, 6.506, 20.954], [8.682, 6.266, 17.089], [7.252, 10.017, 18.816], [4.596, 3.012, 21.142], [4.595, 10.015, 21.151], [9.848, 6.516, 21.145], [1.824, 1.262, 22.901], [9.521, 4.767, 22.962], [1.836, 9.938, 18.854], [3.148, 8.488, 18.411], [8.376, 6.512, 22.538], [5.712, 1.264, 21.44], [9.519, 1.258, 22.957], [8.375, 3.013, 22.543], [4.904, 8.245, 15.435], [1.871, 3.016, 20.949], [2.089, 3.006, 18.77], [4.673, 4.756, 17.837], [7.127, 3.013, 20.957], [3.109, 1.035, 18.483], [9.847, 3.016, 21.153], [0.698, 1.252, 19.317], [9.83, 1.272, 17.744], [9.841, 10.012, 21.14], [7.08, 8.262, 22.907], [9.97, 4.666, 17.421], [1.871, 10.009, 20.948], [1.876, 6.512, 20.949], [7.393, 3.024, 18.855], [7.434, 6.465, 18.814], [4.266, 1.267, 22.961], [4.851, 8.046, 17.364], [3.123, 6.511, 22.536], [3.206, 4.789, 19.199], [4.802, 1.49, 17.424], [2.0, 6.556, 18.718], [6.018, 4.769, 19.357], [10.042, 4.552, 15.101], [0.747, 8.22, 19.314], [0.462, 4.766, 21.434], [6.001, 8.178, 19.252], [1.828, 8.264, 22.905], [5.74, 9.999, 17.43], [8.468, 8.269, 18.694], [8.375, 10.011, 22.537], [7.077, 1.266, 22.916], [9.697, 8.223, 17.058], [0.613, 10.044, 17.198], [4.268, 4.758, 22.956], [0.461, 8.266, 21.43], [5.709, 8.263, 21.437], [8.565, 4.725, 19.019], [5.97, 1.318, 19.248], [6.052, 6.333, 17.289], [8.507, 10.307, 17.128], [8.735, 2.93, 17.228], [3.5, 6.334, 17.2], [8.859, 8.241, 15.324], [0.733, 2.868, 17.298], [6.728, 10.08, 14.825], [3.1, 6.26, 14.355], [4.629, 1.042, 15.547], [6.024, 3.166, 17.328], [2.251, 0.696, 14.83], [7.782, 5.992, 14.584]]}, "structure_after_r2SCAN": {"cell_angstrom": [10.5, 10.5, 28.0], "elements": "O Si Si O O Si Si O O Si O O O O O O Si Si O O O O O Si O O O O O Si O O Si Si Si O O O O O Si O Si O O Si O Si O O O O O O Si Si Si O Si O Si O O O O O Si Si Si O O O O O Hf O O O O O Hf O Hf O Hf O O O O Hf O O O O O Hf O Hf Hf O Hf O O Hf Hf O O O O Hf O O Hf O O Hf Hf O Hf Hf O Hf Hf O O O Hf O O O O Hf O Hf O O Hf Hf O O O O O O O O Ra Ra O O Ra Ra", "tags": "10001001011011011111001100001111101001110010110010011001110010110010011122221221212122121122222112222121121211221221121211111121211221122211111111111111", "positions_angstrom": [[0.939, 3.624, 10.456], [0.858, 0.258, 6.425], [0.683, 7.931, 6.077], [0.767, 7.976, 7.708], [7.314, 2.096, 12.469], [5.648, 7.048, 6.332], [1.409, 3.101, 6.49], [5.002, 5.407, 12.498], [6.904, 7.275, 5.28], [3.486, 0.726, 11.051], [2.578, 7.88, 12.586], [8.52, 2.298, 7.953], [4.607, 1.671, 11.809], [6.352, 10.284, 11.808], [2.857, 6.079, 7.797], [4.3, 10.053, 10.279], [0.727, 5.102, 11.097], [6.182, 1.382, 11.532], [9.795, 5.814, 10.903], [1.9, 8.798, 10.012], [10.346, 3.455, 6.232], [1.143, 9.414, 5.543], [2.45, -0.046, 12.023], [9.535, 9.379, 11.017], [4.306, 6.373, 5.676], [8.108, 4.556, 6.731], [7.948, 8.412, 7.364], [8.141, 2.042, 5.48], [8.512, 8.106, 10.986], [7.693, 2.627, 9.311], [9.986, 2.436, 12.822], [1.893, 5.992, 10.363], [5.47, 6.31, 11.312], [8.178, 8.204, 5.744], [5.647, 9.279, 10.732], [1.36, 10.481, 7.948], [1.685, 6.778, 5.549], [2.633, 1.615, 10.052], [6.518, 9.21, 9.381], [0.254, 9.023, 12.005], [8.206, 0.493, 6.033], [6.148, 6.028, 7.48], [8.859, 1.895, 11.852], [6.993, 0.261, 7.128], [0.736, 4.855, 12.706], [1.858, 8.904, 11.669], [1.627, 2.932, 8.077], [8.802, 3.104, 6.556], [9.982, 9.572, 9.481], [5.395, 8.51, 7.061], [6.852, 3.969, 8.982], [8.822, 2.748, 10.473], [4.559, 6.322, 9.926], [9.749, 0.4, 6.547], [2.838, 5.842, 6.203], [2.158, 3.052, 9.558], [8.44, 6.553, 10.449], [7.09, 5.958, 11.113], [6.639, 9.308, 7.796], [1.596, 1.596, 5.857], [0.502, 3.476, 13.65], [2.412, 4.269, 5.917], [5.537, 7.94, 11.588], [6.574, 1.63, 9.958], [9.667, 7.594, 5.554], [8.064, 9.692, 5.038], [3.184, 5.682, 9.37], [0.899, 9.18, 8.798], [7.376, 5.182, 8.048], [8.347, 6.186, 8.871], [8.962, 0.294, 11.576], [3.402, 4.076, 9.515], [4.857, 5.512, 20.773], [4.527, 7.262, 22.584], [3.378, 9.012, 22.158], [7.336, 3.762, 22.537], [8.735, 0.277, 18.865], [9.78, 7.265, 22.581], [7.379, 9.016, 20.578], [1.945, 2.898, 13.895], [0.715, 0.262, 21.051], [0.98, 3.791, 18.701], [5.972, 3.762, 21.059], [0.959, 5.693, 16.784], [3.382, 2.012, 22.155], [2.084, 3.768, 22.534], [3.721, 2.178, 16.873], [7.384, 5.506, 20.576], [8.936, 5.371, 16.825], [7.507, 9.049, 18.44], [4.855, 2.012, 20.764], [4.853, 9.015, 20.773], [10.106, 5.516, 20.768], [2.082, 0.262, 22.524], [9.779, 3.768, 22.584], [2.07, 8.953, 18.458], [3.373, 7.536, 17.943], [8.635, 5.513, 22.161], [5.97, 0.265, 21.062], [9.777, 0.258, 22.579], [8.633, 2.014, 22.166], [5.417, 7.126, 15.119], [2.129, 2.016, 20.571], [2.313, 2.02, 18.382], [4.9, 3.75, 17.477], [7.385, 2.013, 20.579], [3.33, 0.044, 18.082], [10.105, 2.017, 20.775], [0.937, 0.28, 18.941], [10.052, 0.291, 17.386], [10.099, 9.013, 20.763], [7.338, 7.262, 22.529], [10.168, 3.739, 17.049], [2.129, 9.01, 20.57], [2.134, 5.512, 20.571], [7.625, 2.046, 18.483], [7.691, 5.495, 18.471], [4.524, 0.267, 22.583], [5.146, 7.046, 17.025], [3.381, 5.512, 22.159], [3.45, 3.778, 18.832], [5.053, 0.473, 17.065], [2.244, 5.586, 18.315], [6.251, 3.752, 18.993], [10.138, 3.87, 14.948], [1.015, 7.227, 18.955], [0.72, 3.767, 21.056], [6.236, 7.172, 18.884], [2.086, 7.264, 22.528], [5.991, 9.014, 17.08], [8.7, 7.333, 18.365], [8.633, 9.012, 22.16], [7.335, 0.267, 22.538], [9.915, 7.28, 16.682], [0.838, 9.071, 16.834], [4.526, 3.758, 22.578], [0.719, 7.266, 21.053], [5.967, 7.264, 21.059], [8.79, 3.739, 18.671], [6.217, 0.336, 18.892], [6.316, 5.3, 16.963], [8.74, 9.347, 16.76], [8.98, 1.96, 16.885], [3.771, 5.354, 16.849], [9.083, 7.295, 14.976], [0.983, 1.864, 16.875], [6.97, 9.143, 14.435], [3.045, 5.841, 14.137], [4.852, 0.086, 15.199], [6.258, 2.164, 16.96], [2.366, 0.522, 14.744], [7.577, 5.207, 14.419]]}, "run_times": ["melt and quench of 2 cells with the learned potential PET-MAD, 64 runs (152 atoms): 1,861 to 4,522 s each on 4 vCPUs (AMD EPYC, Intel Xeon).", "r²SCAN relaxation, 128 runs (152 atoms): 225 to 1,373 s each on 16 vCPUs (AMD EPYC, Intel Xeon).", "HSE06 single point, 4 runs (152 atoms): 377 to 443 s each on 16 vCPUs (AMD EPYC)."]}